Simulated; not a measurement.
{"formula": "Sc2SeS2", "space_group": "Immm", "property": "point defect", "of": {"defect": "Zr on Sc's site"}, "method": {"name": "r²SCAN supercell at one k-point, searched from several starting structures in PBEsol, corrected for its size, and set against HSE06's band edges", "program": "VASP 6.6.1, with our DFT code for the band edges and the permittivity, and pydefect 0.10.1 for the correction", "known_error": "Twenty donors' levels were 0.15 eV from measured ones on average, but the seven deeper than 0.1 eV were 0.4 off and the worst 1.4; formation energies were 0.5 eV off for Schottky and Frenkel pairs, nearly all in halides, and a like calculation of neutral oxygen vacancies was 0.8 eV off."}, "notes": ["Charges from +1 to −3 were calculated, in a supercell of 50 atoms whose images lie 10.9 Å apart. There, at one mean-value k-point, away from Γ, VASP relaxed 18 defect structures with PBEsol, and then, with r²SCAN, the best at each charge that the defect held. A relaxation stops, often at its first step in the second functional, once it is predicted to gain under 4 meV more in the first or 8 meV in the second, and that gain is counted. One that runs out of steps may have up to 50 meV left. The size correction (after Kumagai and Oba) uses a static permittivity of 15 to 22 by axis.", "The remaining notes are on the crystal's structure and ground state.", "The gap in r²SCAN is typically 20 to 30% too narrow, by our tests."], "caution": "Some of these results are doubtful; see the notes after them.", "values": {"host_band_gap_eV": 2.13, "stable_charges": [1, 0, -1], "transition_levels": [{"charges": "+1/0", "above_valence_band_eV": 1.88, "below_conduction_band_eV": 0.24}, {"charges": "0/-1", "above_valence_band_eV": 2.12, "below_conduction_band_eV": 0.01}], "formation_energy_with_fermi_level_at_valence_band_top_eV": {"+1": -1.44, "0": 0.44, "-1": 2.56, "-2": 5.42}, "formation_energy_with_fermi_level_in_mid_gap_eV": -0.37, "growth_for_these_energies": {"favours_the_defect": "most", "chemical_potentials_from_elements_at_0_K_eV": {"Zr": -1.82, "Sc": -2.65}, "in_equilibrium_with": ["the phases into which the crystal would decompose, in its place", "solid Sc₂S₃ from the Materials Project", "solid Zr₂S₃ (structure by analogy)"]}, "unpaired_electrons": {"+1": 0, "0": 1, "-1": null}, "capture_of_a_carrier": {"charge_before": 0, "captures": "hole", "zero_phonon_line_eV": 1.88, "relaxation_energy_eV": 0.23, "mean_phonon_energy_meV": 35, "huang_rhys_factor": 6.4, "classical_barrier_to_nonradiative_capture_eV": 3.01, "emission_peak_if_radiative_eV": 1.65, "emission_width_at_300_K_eV": 0.27}}, "structure": {"cell": {"a": 3.765, "b": 5.112, "c": 11.86}, "sites": [["Sc", "4i", 0, 0, 0.1631], ["Se", "2b", 0, 0.5, 0.5], ["S", "4j", 0.5, 0, 0.3098]], "relaxed_in": "r²SCAN", "starting_structure": "a calculated one, made by putting other elements into a structure from the Materials Project or the Crystallography Open Database and relaxing it with the learned potential PET-OMat"}, "ground_state": {"method": "r²SCAN", "program": "our DFT code", "energy_above_hull_meV_per_atom": 13, "magnetic_order": "none"}, "notes_on_the_results": {"notes": ["Aligned by the mean electrostatic potential, HSE06's valence-band top lies 0.27 eV below r²SCAN's, and its conduction-band bottom 0.28 eV above r²SCAN's, whose gap is 1.59 eV with the supercell's settings. Unless it is said below, a deep level stays put while those edges move, so its depth changes by that edge's shift.", "At a charge of +1, it has 4 S at 2.57 Å and 2 Se at 2.68 Å, where Sc had 4 S at 2.57 Å and 2 Se at 2.70 Å. At a charge of 0, with one unpaired electron and 35% of the atoms' spin on one Zr, it has 4 S at 2.55 to 2.61 Å and 2 Se at 2.67 Å, where Sc had 4 S at 2.57 Å and 2 Se at 2.70 Å. At a charge of −1, with two unpaired electrons and 32% of the atoms' spin on one Zr, it has 4 S at 2.57 to 2.62 Å and 2 Se at 2.70 to 2.74 Å, where Sc had 4 S at 2.57 Å and 2 Se at 2.70 Å.", "These energies put the crystal 13 meV per atom above its competing phases of other formulas, which is within the functional's error, so it is taken as level with them, which narrows the chemical potentials' range or fixes them.", "At a charge of 0 the defect can capture a hole from the valence-band top, which frees 1.88 eV. The atoms then move, by 1.0 amu^½ Å in mass-weighted distance, and give 0.23 eV to phonons, so the emission peaks at 1.65 eV. Of that relaxation, 0.13 eV is the correction for the cell's size, mostly for the ions' polarisation beyond it. The motion and its forces are only those within the cell. By the forces that set off that motion, the phonons' mean energy is 35 meV, and so the Huang–Rhys factor is 6.4. That makes the band 0.21 eV wide at half its height in the cold, and 0.27 eV at 300 K. The two states' parabolas cross 3.0 eV up, which is the classical barrier to capture without light. Any error in HSE06's gap passes into these energies. Stiff modes rule the phonons' mean energy, so the Huang–Rhys factor is a lower bound. In our tests in GaN, this method's emission peaks were 0.15 to 0.9 eV too low.", "Where Zr has a partly filled d or f shell, its levels are less sure, since r²SCAN misplaces such a shell. The spin isn't settled, since with no unpaired electrons the charge of −1 lies only about 0.06 eV higher than with two.", "With the Fermi level at the valence-band top, the formation energy is 8.42 eV at a charge of −3. By these runs that charge is never stable, and in a larger cell the defect may not keep it.", "With the Fermi level less than 1.44 eV above the valence-band top its energy is below zero, so it would form until it had pushed the Fermi level back.", "At a charge of −2, where it isn't stable, the last carriers may be the band's own, which only so small a cell holds near the defect. The level (0/−1) lies inside r²SCAN's own conduction band, and would leave the gap if it moved with that edge to HSE06's. The level (0/−1) lies so near the conduction-band bottom that the charge −1 may not be stable. The charge 0 is stable by only 0.12 eV, which is within this method's error, so it may not be stable at all. Each charge's spin was chosen at a k-point that splits degenerate levels, and in PBEsol unless another came close there, so a higher one may be the true one. Only the nearest neighbours are listed, so longer bonds may be left out."]}, "run_times": {"this_property": ["Our DFT code, r²SCAN single point (5 atoms, 72 k-points): 5 s on 4 vCPUs (AMD EPYC).", "Our DFT code, HSE06 single point with band energies (5 atoms, 72 k-points, bands at 3 k-points): 80 s on 16 vCPUs (AMD EPYC).", "Our DFT code, r²SCAN single point with band energies (5 atoms, 243 k-points, bands at 4 k-points): 9 s on 4 vCPUs (AMD EPYC).", "Our DFT code, r²SCAN DFPT Γ-point phonons, permittivity and Born charges with their ground state (5 atoms, 144 k-points, further k-points of its own for the field's response): 17 s on 16 vCPUs (AMD EPYC).", "pydefect, finite-size charge corrections, 28 runs: 2 to 4 s each on 4 vCPUs, summing to 67 s.", "Its runs, timed or not, include those on the perfect crystal, and any on an element, but not those behind its hull of competing phases."]}}